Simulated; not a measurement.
{"formula": "Fe4Ni3", "space_group": "I4/mmm", "property": "plasma frequency and Fermi velocity", "method": {"name": "r²SCAN", "program": "The DFT code and BoltzTraP2 26.3.1", "known_error": "In our tests on 28 metals, its plasma frequencies missed the measured ones by 13% in the median and were mostly too high, most of all in the magnets Fe and FeSn, at 1.7 and 2.6 times the measured."}, "notes": ["BoltzTraP2 interpolated the bands from 1596 irreducible k-points. The sums over the Fermi surface are at 300 K, without spin–orbit coupling. The plasma frequency is Drude's, unscreened. All electrons are taken to have one mean free path λ, which isn't calculated. Correlations that make electrons heavier are left out.", "These are the figures of the magnetic order that is given, and can change much with that order.", "The remaining notes are on the crystal's structure and ground state.", "r²SCAN puts the magnetic metals Cr, Fe and Co too low in energy beside many of their compounds, so one that has been made can seem unstable, most of all where that element is among its competing phases.", "r²SCAN can give a metal moments that are too large, or that the real one lacks, and can choose the wrong order."], "caution": "The crystal's structure or ground state is in some doubt; see the notes after the results.", "values": {"plasma_frequency_eV": 6.26, "rms_fermi_velocity_1e5_m_per_s": 4.36, "resistivity_times_mean_free_path_1e-16_ohm_m2": 8.43, "lowest_plasma_frequency_eV": 6.05, "highest_plasma_frequency_eV": 6.36, "resistivity_times_mean_free_path_along_best_axis_1e-16_ohm_m2": 7.38, "resistivity_times_mean_free_path_along_worst_axis_1e-16_ohm_m2": 11.8, "spin_polarisation_of_current_percent": 74}, "structure": {"cell": {"a": 2.84, "c": 19.83}, "sites": [["Fe", "4e", 0, 0, 0.1469], ["Fe", "4e", 0, 0, 0.4277], ["Ni", "2a", 0, 0, 0], ["Ni", "4e", 0, 0, 0.2865]], "relaxed_in": "r²SCAN", "starting_structure": "a calculated one from the Alexandria database"}, "ground_state": {"method": "r²SCAN", "program": "dft", "energy_above_hull_meV_per_atom": 73, "magnetic_order": "ferromagnetic"}, "notes_on_the_results": {"notes": ["The plasma frequency is 6.36 eV in the ab plane and 6.05 along c, with a root mean square of 6.26.", "The resistivity times λ is 7.38 × 10⁻¹⁶ Ω m² in the ab plane and 11.8 along c, with a harmonic mean of 8.43.", "The mean plasma frequency is 5.83 eV for the majority spin and 2.26 eV for the minority spin, which add in squares. In these sums the two spins have 0.14 and 0.76 states per eV and atom, with root-mean-square velocities of 10.4 and 1.72 × 10⁵ m/s. With one relaxation time, the current's spin polarisation is 74%, in favour of the majority spin.", "The remaining notes are on the crystal's structure and ground state.", "Another structure of this formula, one from Alexandria in space group P-1, lies 43 meV per atom below the crystal."]}, "run_times": {"this_property": ["r²SCAN single point with band energies, 11 runs (7 atoms, 1,152 k-points, spin-polarised): from 13 s (bands at 106 k-points) to 22 s (bands at 286 k-points) on 16 vCPUs (AMD EPYC), summing to 3.2 min.", "BoltzTraP2, band interpolation and Boltzmann transport, 4 runs (7 atoms, 17 bands): from 28 s (245 irreducible k-points) to 43 s (1,596 irreducible k-points) on 4 vCPUs (AMD EPYC), summing to 2.3 min.", "Together these used 60 vCPU-minutes."]}}